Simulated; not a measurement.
{"fragment": "SiHN(CH3)2", "formula": "SiC2H7N", "face": "CsCl-type RuSi(110)", "about": "Part of a network of reactions for the thermal atomic layer deposition of RuSi on itself. The slab was cut from the crystal at rev-vdW-DF2's lattice (a = 2.931 Å), and is 6.3 Å thick, with its lowest 50% of atoms held and Ru and Si outermost. In rev-vdW-DF2 it had the lowest surface energy of 8 endings of 5 low-index faces that aren't polar, each in its smallest cell, at chemical potentials midway between those of the film's equilibria with its two neighbouring solids. In rev-vdW-DF2's tests of this slab with Cl, CO and an adatom, a finer k-mesh than the energies' moved an energy of adsorption by up to 0.03 eV (1.5%), a wider cell (where the site was the same) by 0.02 eV (1.1%), and more held layers by 0.04 eV (2.2%), where the percentages are of those energies' mean size. The film is taken to be this form of the crystal, though it may grow in another, or be amorphous.", "method": "Plane-wave PAW DFT. rev-vdW-DF2 made the structures and vibrations, from starts that learned potentials proposed, and r²SCAN+rVV10, optB88-vdW and RPBE are single points on those structures. optB88-vdW is close kin to rev-vdW-DF2, so their agreement shows little, and RPBE has no dispersion, so it binds large fragments too weakly. A star marks what is adsorbed. Each fragment is alone in its cell on a clean face, where a film that grows is crowded and rough. Energies are electronic, with no zero-point energy unless they say so. The slab is Ru32Si32, with its lowest 32 atoms held, in a cell of 0.97 nm² by 25 Å, with a dipole correction. Its k-mesh is 2×2 shifted for structures and 3×3 for energies, which are extrapolated from a Gaussian smearing of 0.2 eV. Each energy had a search for lower electronic states. rev-vdW-DF2's also tested for a magnet, and the other methods have spin only where it found one. Free molecules and solids were relaxed in rev-vdW-DF2 too, in cells and meshes of their own, and each method has one cutoff for them and the slab. Atoms count as bonded within 1.22 times the sum of their covalent radii plus 0.1 Å, and hollows of different stacking aren't told apart. Wavenumbers are with the slab held still, so by the reduced mass the stretch of a bond to one of its atoms is too low, by up to about half where that atom is much the lighter.", "search": "The learned potential PET-MAD relaxed 112 starts, which were made by docking it at random sites. It then tried 64 changes to the lowest. Another learned potential relaxed 144 more starts. DFT relaxed 5 of the proposed structures.", "known_errors": ["Against 9 binding energies of H, O and small molecules on Ru, Rh and Ir, derived from measurements, the mean absolute error was 0.33 eV (29% of the mean size) in rev-vdW-DF2, 0.49 (43%) in r²SCAN+rVV10, 0.33 (29%) in optB88-vdW and 0.29 (25%) in RPBE. In rev-vdW-DF2, all of them were too strong. RPBE's error is mostly that of NH₃ and two alkanes, which it binds too weakly or not at all. In rev-vdW-DF2, 7 differences between them of over 0.2 eV (0.61 on average) were 25% off, and 100% had the right sign. So rev-vdW-DF2 missed our pass mark (0.2 eV and 25%, with differences under 50% off and 85% right in sign). Trends between faces are barely tested. No measured case had a halogen, a precursor or a large ligand, or was on Mo or a compound.", "A random 75 early fragments were searched again, about three times as hard and from another seed. In rev-vdW-DF2 that found a state over 0.1 eV lower (3% of a mean formation energy) in 6 of them, by at most 0.8 eV. The larger ones among them had had about 50 to 65 starts on PET-MAD, where later ones have 112."], "first_starts_that_became_something_else_on_PET-MAD": {"SiN(CH3)2* + H*": 21}, "formation_energy_eV": {"reaction": "2 CH4(g) + NH3(g) + SiH4(g) → SiHN(CH3)2* + 4 H2(g)", "rev-vdW-DF2": 0.06, "r²SCAN+rVV10": 0.28, "optB88-vdW": 0.07, "RPBE": 1.55, "range": "1.49 eV, 304% of their mean size (0.22 eV without RPBE)", "signs": "agree"}, "in_rev-vdW-DF2": {"bonded": "N to 1 Si; Si to 2 Ru and 2 Si", "bonds_to_the_slab_Å": {"N5–Si(s)": [2.0], "Si10–Ru(s)": [2.39, 2.39], "Si10–Si(s)": [2.6, 2.88]}, "own_bonds_Å": {"C1–N5": 1.48, "N5–C6": 1.48, "N5–Si10": 1.88, "Si10–H11": 1.51}, "bader_charge_e": 0.07, "bader_charges_e": {"C1": 0.29, "N5": -1.49, "C6": 0.29, "Si10": 1.5}, "work_function_eV": {"clean": 5.14, "with_it": 4.18}, "d_band_centre_of_the_bonded_atoms_when_clean_eV": -1.33, "largest_move_of_a_slab_atom_Å": 0.5, "wavenumbers_cm-1": "99 108 148 198 212 234 254 306 319 370 445 476 538 743 885 1007 1071 1102 1143 1202 1377 1405 1417 1429 1436 1448 2057 2917 2920 2985 2985 3022 3024", "poses_and_their_eV_above_it_on_the_structures_mesh": [["N to 1 Si; Si to 2 Ru and 2 Si", 0.0], ["Si to 2 Ru and 1 Si; H to 1 Ru", 0.04], ["N to 1 Ru; Si to 2 Ru and 1 Si", 0.32]], "structure_Å": "C1 0.00 0.00 3.17; H2 0.93 -0.59 3.16; H3 -0.32 0.17 4.21; H4 0.19 0.97 2.69; N5 -1.06 -0.73 2.44; C6 -1.39 -1.97 3.17; H7 -1.66 -1.73 4.21; H8 -2.23 -2.48 2.69; H9 -0.52 -2.64 3.17; Si10 -2.53 0.31 1.85; H11 -3.17 0.76 3.13; Si(s) -0.72 -0.97 0.48; Si(s) -4.27 1.54 -0.08; Ru(s) -1.68 1.46 -0.06; Ru(s) -3.33 -0.88 -0.06"}, "run_times": ["a search for a fragment's poses with the learned potential PET-MAD (75 atoms): 423 s on 16 vCPUs (AMD EPYC).", "relaxations with a learned potential, and not DFT (75 atoms): 25 s on one shared H100.", "rev-vdW-DF2 relaxation of a slab, 6 runs (64 to 75 atoms): 22 to 240 s each on 16 vCPUs (AMD EPYC, Intel Xeon).", "rev-vdW-DF2 single point on a slab, with a search for lower electronic states, 4 runs (64 to 75 atoms): 13 to 787 s each on 16 vCPUs (AMD EPYC, Intel Xeon).", "r²SCAN+rVV10 single point on a slab, with a search for lower electronic states, 2 runs (64 to 75 atoms): 79 to 276 s each on 16 vCPUs (AMD EPYC, Intel Xeon).", "optB88-vdW single point on a slab, with a search for lower electronic states, 2 runs (64 to 75 atoms): 22 to 42 s each on 16 vCPUs (AMD EPYC, Intel Xeon).", "RPBE single point on a slab, with a search for lower electronic states, 2 runs (64 to 75 atoms): 19 to 55 s each on 16 vCPUs (AMD EPYC).", "rev-vdW-DF2 force constants of an adsorbate by finite differences in the DFT code, 2 runs (75 atoms): 833 to 1,304 s each on 16 vCPUs (Intel Xeon)."]}